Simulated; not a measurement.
{"formula": "Y2Se2S", "space_group": "Immm", "property": "phonon spectrum", "method": {"name": "harmonic phonons by finite displacements in r²SCAN+rVV10", "program": "The DFT code for the forces and phonopy 4.13 for the interpolation, with our own scripts for the force constants and sums", "known_error": "In our tests of r²SCAN on insulators without moments, the highest optical frequency at Γ, without any longitudinal shift, was typically 1.3% from the measured one (91 crystals) and the entropy at 298 K 1.2% (62), with nine in ten within about 6 and 4%, but one soft polar mode was 30% too low."}, "notes": ["The force constants are from frozen waves at 10 distinct wavevectors, on a superlattice that is at least 11 Å across.", "The LO–TO splitting is from Born charges and ε∞ found by perturbation theory with r²SCAN.", "The optical frequencies at Γ are without the shift of the longitudinal modes.", "The sums over the modes are given whether or not the crystal survives to each temperature, and leave out anharmonicity and thermal expansion.", "An instability between the calculated wavevectors could be missed, as could a weak one to a uniform strain.", "The Debye temperature is that of a Debye spectrum with the same mean frequency, and can lie far from the usual one, which rests on the sound waves.", "The dispersion's lines are in the reciprocal axes of the conventional cell, and run from Γ up to the wave that doubles the primitive cell. A point with * is interpolated, which is least sure for the lowest branches, and can make a real mode imaginary. At ζ = 0 the longitudinal modes have their shift for that direction.", "Wavevectors q are in the reciprocal axes of the conventional cell.", "The remaining notes are on the crystal's structure and ground state.", "The gap in r²SCAN+rVV10 is typically 20 to 30% too narrow, by our tests."], "structure": {"cell": {"a": 3.971, "b": 5.656, "c": 12.222}, "sites": [["Y", "4i", 0, 0, 0.1567], ["Se", "4j", 0.5, 0, 0.3223], ["S", "2b", 0, 0.5, 0.5]], "relaxed_in": "r²SCAN+rVV10", "starting_structure": "a calculated one, made by putting other elements into a structure from the Materials Project or the Crystallography Open Database and relaxing it with the learned potential PET-OMat"}, "values": {"has_imaginary_modes": false, "highest_frequency_cm-1": 332, "optical_frequencies_at_gamma_cm-1": [95, 98, 115, 123, 141, 147, 175, 182, 201, 217, 230, 272], "highest_longitudinal_frequency_at_gamma_cm-1": 332, "frequencies_at_zone_boundary_cm-1": {"q = (0, 0, 1)": [28, 66, 72, 79, 93, 102, 118, 142, 145, 173, 180, 202, 232, 238, 324], "q = (0, 1/2, 1/2)": [47, 56, 83, 110, 110, 140, 143, 146, 147, 185, 202, 209, 229, 231, 286], "q = (1/2, 0, 1/2)": [72, 79, 95, 95, 105, 120, 124, 165, 172, 178, 188, 189, 214, 253, 285], "q = (1/2, 1/2, 0)": [96, 99, 107, 113, 125, 142, 150, 158, 164, 187, 191, 192, 226, 252, 280]}, "dispersion_cm-1": {"(ζ, 0, 0)": {"ζ = 0": [0, 0, 0, 95, 98, 115, 123, 147, 166, 175, 182, 201, 217, 272, 315], "ζ = 1/4*": [47, 61, 91, 95, 109, 112, 119, 161, 173, 176, 183, 197, 198, 263, 308], "ζ = 1/2*": [73, 77, 91, 103, 105, 116, 127, 164, 173, 179, 188, 189, 213, 254, 286], "ζ = 3/4*": [44, 72, 81, 89, 102, 112, 125, 159, 175, 181, 183, 197, 198, 269, 275], "ζ = 1": [28, 66, 72, 79, 93, 102, 118, 142, 145, 173, 180, 202, 232, 238, 324]}, "(0, ζ, 0)": {"ζ = 0": [0, 0, 0, 95, 98, 122, 123, 141, 147, 175, 201, 217, 230, 270, 272], "ζ = 1/4*": [25, 33, 80, 91, 110, 132, 133, 143, 147, 177, 197, 221, 230, 256, 273], "ζ = 1/2*": [52, 57, 81, 92, 125, 140, 144, 146, 149, 185, 194, 213, 231, 233, 285], "ζ = 3/4*": [69, 69, 71, 91, 91, 117, 141, 143, 146, 176, 190, 191, 232, 239, 310], "ζ = 1": [28, 66, 72, 79, 93, 102, 118, 142, 145, 173, 180, 202, 232, 238, 324]}, "(0, 0, ζ)": {"ζ = 0": [0, 0, 0, 95, 98, 115, 123, 141, 147, 182, 201, 201, 217, 230, 332], "ζ = 1/4*": [10, 21, 25, 94, 97, 115, 121, 140, 147, 181, 193, 201, 224, 229, 330], "ζ = 1/2*": [19, 39, 49, 90, 96, 115, 116, 140, 146, 181, 183, 201, 229, 233, 327], "ζ = 3/4*": [25, 54, 70, 81, 94, 107, 117, 141, 146, 176, 180, 201, 231, 237, 325], "ζ = 1": [28, 66, 72, 79, 93, 102, 118, 142, 145, 173, 180, 202, 232, 238, 324]}}, "density_of_states": {"bin_width_cm-1": 20, "percent_of_modes": [0, 1, 3, 5, 12, 15, 7, 10, 10, 14, 7, 3, 4, 4, 4, 1, 0]}, "mean_frequency_cm-1": 156, "mean_frequency_by_element_cm-1": {"Y": 146, "Se": 142, "S": 205}, "debye_temperature_of_the_mean_frequency_K": 300, "widest_gap_cm-1": 0, "zero_point_energy_meV_per_atom": 29.1, "vibrational_free_energy_meV_per_atom": {"50 K": 29, "100 K": 24, "200 K": 4, "298 K": -27, "600 K": -166, "1000 K": -410}, "vibrational_entropy_J_per_K_mol_atoms": {"50 K": 3.7, "100 K": 12.1, "200 K": 25.8, "298 K": 35.0, "600 K": 52.0, "1000 K": 64.6}, "isochoric_heat_capacity_J_per_K_mol_atoms": {"50 K": 7.8, "100 K": 16.6, "200 K": 22.2, "298 K": 23.6, "600 K": 24.6, "1000 K": 24.8}, "isochoric_specific_heat_at_298_K_J_per_g_K": 0.321, "mean_on_site_force_constant_N_per_m": {"Y": 129, "Se": 105, "S": 92}, "rms_displacement_along_one_axis_at_298_K_Å": {"Y": 0.09, "Se": 0.092, "S": 0.11}, "rms_displacement_along_one_axis_at_0_K_Å": {"Y": 0.04, "Se": 0.042, "S": 0.057}, "rms_displacement_by_axis_at_298_K_Å": {"Y": {"a": 0.084, "b": 0.092, "c": 0.096}, "Se": {"a": 0.094, "b": 0.082, "c": 0.1}, "S": {"a": 0.081, "b": 0.146, "c": 0.09}}}, "ground_state": {"method": "r²SCAN+rVV10", "program": "dft", "energy_above_hull_meV_per_atom": 37, "magnetic_order": "none"}, "notes_on_the_results": {"notes": ["The zone's boundary is listed only where a wave doubles the cell. The softest mode there has 57% of its kinetic energy on Y and 43% on Se, and moves the atoms mostly along b.", "The spectrum has no gap wider than 6 cm⁻¹.", "The remaining notes are on the crystal's structure and ground state.", "The crystal lies 37 meV per atom above another structure of this formula, one built by analogy with a form of Sm₂Se₂S, in space group Cmcm."]}, "run_times": {"this_property": ["r²SCAN+rVV10 single point, 7 runs (5 atoms, 192 k-points): 16 to 36 s each on 4 vCPUs (Intel Xeon), summing to 3.8 min.", "r²SCAN+rVV10 single point, 42 runs: from 6 s (10 atoms, 96 k-points) to 67 s (30 atoms, 32 k-points) on 16 vCPUs, summing to 17 min.", "r²SCAN DFPT permittivity and Born charges with their ground state (5 atoms, 120 k-points, 360-point k-mesh for the density and further k-points of its own for the field's response): 89 s on 4 vCPUs (Intel Xeon).", "phonopy, phonon spectrum and thermal properties from given force constants (5 atoms): 3 s on 4 vCPUs (AMD EPYC).", "phonopy, phonon density of states from given force constants (5 atoms): 2 s on 4 vCPUs (AMD EPYC).", "phonopy, phonon dispersion from given force constants (5 atoms): 2 s on 4 vCPUs (AMD EPYC).", "Together these used 4.9 vCPU-hours."]}}